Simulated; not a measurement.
{"formula": "Hf2WPd", "space_group": "P4/mmm", "property": "orbital make-up of the electronic states", "method": {"name": "r²SCAN, with Löwdin's projections of the states", "program": "our DFT code", "known_error": "In our tests on 61 crystals, our DFT code and VASP agreed within 0.05 eV on a centre and 1 point on a share nine times in ten, but another choice of orbitals often changes a share by 10 to 60% of itself, and typically moves a centre by 0.1 eV, or by 0.3 for an early metal's d and 0.7 for a metal's p."}, "notes": ["Our DFT code projects the states on free atoms' orbitals, made orthogonal by Löwdin's method, and our own script averages over energy, so counts and shares are approximate.", "A shell's centre is the mean energy of the middle 80% of its filled states, over all its element's atoms, and its marks are the means around their 10% and 90% points. Its count includes its share of the bonds, so a formally empty shell has one too.", "Energies are from the Fermi level, and states are counted down to −12 eV, or −17 for Hf 5d and W 5d. A shell may have gaps between its marks, so its centre is a mean and needn't be a level. Weight in a distant band can pull a mark far out, and the centre too.", "Densities of states are of both spins, and are converged to about 5%, except beside narrow peaks and in dips. Those at the Fermi level are averaged over about 0.1 eV, so beside a steep edge they take in its tail.", "The rest of the states lies in shells that aren't named, such as most elements' outer s, or in no orbital, as between the atoms. Most metals' empty p shells aren't projected on, so their neighbours' counts and shares take in part of that weight.", "These states are calculated without spin–orbit coupling, which would split Hf 5d and W 5d."], "values": {"filled_shells": {"Hf 5d": {"electrons_per_atom": 3.0, "centre_eV": -2.31, "lower_mark_eV": -4.7, "upper_mark_eV": -0.5}, "W 5d": {"electrons_per_atom": 5.1, "centre_eV": -1.77, "lower_mark_eV": -3.8, "upper_mark_eV": -0.5}, "Pd 4d": {"electrons_per_atom": 9.2, "centre_eV": -3.91, "lower_mark_eV": -4.9, "upper_mark_eV": -2.3}}, "states_at_the_fermi_level_per_eV_per_atom": 0.62, "mean_states_per_eV_per_atom_in_ranges_from_the_fermi_level": {"−1.5 to 0 eV": 0.91, "−0.3 to 0 eV": 0.63, "0 to 0.3 eV": 0.65, "0 to 1.5 eV": 0.68}, "shares_at_the_fermi_level_percent": {"Hf 5d": 40, "W 5d": 34, "Pd 4d": 8, "the rest": 18}, "states_at_the_fermi_level_per_eV_per_atom_of_its_element": {"Hf 5d": 0.5, "W 5d": 0.85, "Pd 4d": 0.19}}, "structure": {"cell": {"a": 3.316, "c": 6.6}, "sites": [["Hf", "2g", 0, 0, 0.2424], ["W", "1c", 0.5, 0.5, 0], ["Pd", "1d", 0.5, 0.5, 0.5]], "relaxed_in": "r²SCAN", "starting_structure": "a calculated one from the Alexandria database"}, "ground_state": {"method": "r²SCAN", "program": "our DFT code", "energy_above_hull_meV_per_atom": 74, "magnetic_order": "none"}, "notes_on_the_results": {"notes": ["Within 1.5 eV of the Fermi level the density of states, per eV and atom and averaged over about 0.1 eV, is highest (1.34) at −1.05 eV. It stays above half of that from −2.28 to −0.38 eV, which reaches beyond those 1.5 eV. Within 1.5 eV of the Fermi level it is lowest (0.35) at the upper end of that range."]}, "run_times": {"this_property": ["Our DFT code, r²SCAN single point with density of states (4 atoms, 726 k-points, 4,000-point k-mesh for the density of states): 37 s on 4 vCPUs (AMD EPYC)."]}}